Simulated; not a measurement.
{"formula": "LiPbClF2", "space_group": "Cmcm", "property": "refractive index and optical absorption", "method": {"name": "r²SCAN with spin–orbit coupling, by independent particles, with the shift that would give HSE06's gap without the coupling, and without excitons, local fields or phonons", "program": "dft", "known_error": "In our tests it missed 15 measured gaps of compounds of Tl, Pb or Bi by 0.4 eV on average, mostly too low, and eight refractive indices were 4% too high."}, "notes": ["Each transition is smeared by 0.1 eV, which limits how well an onset is placed.", "In our tests on five halides of Tl or Pb, HSE06's gap with the coupling was 0.4 to 1.0 eV narrower than the measured one.", "The remaining notes are on the crystal's structure and ground state.", "Without spin–orbit coupling, the gap in r²SCAN of a halide of Tl or Pb is typically about 10% too narrow.", "With spin–orbit coupling a gap in r²SCAN is usually too narrow, so it needn't be nearer the real one than the gap without."], "structure": {"cell": {"a": 5.54, "b": 11.818, "c": 5.396}, "sites": [["Li", "4c", 0, 0.0196, 0.25], ["Pb", "4c", 0, 0.3741, 0.25], ["Cl", "4c", 0, 0.7584, 0.25], ["F", "8e", 0.2416, 0, 0]], "relaxed_in": "r²SCAN", "starting_structure": "a calculated one from the Open Quantum Materials Database"}, "values": {"refractive_index_at_long_wavelengths": 1.86, "electronic_permittivity": 3.45, "refractive_index_at_589_nm": 1.91, "refractive_index_at_589_nm_by_polarisation": {"along a": 1.95, "along b": 1.84, "along c": 1.92}, "birefringence_at_long_wavelengths": 0.092, "birefringence_at_589_nm": 0.107, "abbe_number": 25, "onset_of_direct_absorption_at_1_per_μm_eV": 5.13, "onset_above_band_gap_eV": 0.3, "onset_of_direct_absorption_at_10_per_μm_eV": 5.13, "direct_absorption_at_589_nm_per_μm": 0, "efficiency_of_an_ideal_solar_cell_0.5_μm_thick_by_direct_absorption_percent": 0.0}, "ground_state": {"method": "r²SCAN", "program": "dft", "energy_above_hull_meV_per_atom": 63, "magnetic_order": "none"}, "notes_on_the_results": {"notes": ["Every transition is moved up by 0.61 eV, which without the coupling would make the least direct gap 5.74 eV, as in HSE06. The coupling narrows r²SCAN's least direct gap by 0.61 eV, to 4.52 eV, which the shift makes 5.13 eV. It narrows r²SCAN's band gap by 0.59 eV, and the same change turns the 5.42 eV in HSE06 into 4.83 eV.", "Up to 12 eV, the mean ε₂, smoothed by 0.1 eV, has peaks of 5.3 at 5.4 eV, 4.1 at 5.9 eV, 4.5 at 6.8 eV and 4.8 at 7.7 eV.", "Without the coupling, by the same functional and shift, absorption would reach 1 per μm at 5.74 eV, which is 0.32 eV above its band gap of 5.42 eV; the index at 589 nm would be 1.87; the Abbe number would be 29.5; a film's efficiency would be 0.0%."]}, "run_times": {"this_property": ["r²SCAN single point, 2 runs (10 atoms): 7 s (48 k-points) and 15 s (240 k-points) on 4 vCPUs (Intel Xeon).", "HSE06 single point with band energies (10 atoms, 36 k-points, bands at 8 k-points): 12 s on 16 vCPUs (AMD EPYC).", "r²SCAN+SOC single point with band energies (10 atoms, 48 k-points, with a search for the band edges over many further k-points): 12 s on 16 vCPUs (Intel Xeon).", "r²SCAN+SOC single point with independent-particle optics (10 atoms, 90 k-points, 5,760-point k-mesh for the optics, 148 bands): 13 min on 16 vCPUs (Intel Xeon).", "r²SCAN single point with independent-particle optics (10 atoms, 90 k-points, 5,760-point k-mesh for the optics, 74 bands): 47 s on 16 vCPUs (Intel Xeon).", "r²SCAN single point with independent-particle optics (10 atoms, 96 k-points, 48-point k-mesh for the optics, 74 bands, k·p interpolation between the k-points): 41 s on 4 vCPUs (Intel Xeon).", "Together these used 3.8 vCPU-hours."]}}